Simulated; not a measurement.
{"material": "amorphous As₂₃In₇S₇₀", "nominal_atomic_percent": {"As": 23.0, "In": 7.0, "S": 70.0}, "how_its_cells_were_made": "A learned potential (a NEP) cooled 6 melts of about 100 atoms (starting temperature 1200 K) at 0.7 K/ps, under 0.3 GPa, and another, PET-MAD, annealed them. VASP, in r²SCAN+rVV10 without spin, then relaxed each glass's atoms and volume at 0 K. The melts were cooled under a load, which was chosen to bring six trial glasses near their measured densities. So fast a quench leaves more disorder than a real glass has, and the composition may really crystallise or unmix.", "cell": "Number 4 of 5. One cell's values scatter about the glass's.", "atoms_in_the_cell": {"As": 23, "In": 7, "S": 70}, "structure": {"method": "A learned potential's quench, last relaxed in r²SCAN+rVV10 by our DFT code.", "cubic_cell_side_angstrom": 13.916, "positions_angstrom": {"As": [[12.24, 1.71, 8.61], [1.33, 1.22, 0.3], [9.13, 11.82, 8.14], [7.95, 3.04, 12.21], [7.2, 6.67, 0.18], [5.48, 10.04, 8.03], [10.19, 2.77, 5.76], [11.75, 5.84, 3.55], [4.05, 8.43, 0.12], [12.97, 7.86, 11.98], [13.2, 2.51, 11.8], [3.12, 3.46, 12.66], [7.66, 13.54, 2.37], [8.01, 8.46, 7.07], [0.77, 8.6, 1.55], [1.9, 5.41, 3.96], [9.5, 0.36, 13.92], [11.67, 9.11, 7.93], [7.7, 0.56, 6.49], [4.5, 13.26, 2.19], [1.28, 3.34, 7.05], [0.71, 13.78, 3.16], [2.68, 11.83, 4.76]], "In": [[5.61, 2.59, 9.28], [2.42, 8.74, 11.08], [8.8, 4.53, 8.23], [5.36, 5.76, 11.16], [10.0, 12.18, 11.54], [9.49, 6.86, 11.53], [12.42, 5.76, 8.76]], "S": [[0.11, 6.47, 0.77], [8.39, 1.78, 4.73], [3.56, 3.86, 10.47], [8.39, 2.29, 0.38], [10.65, 4.16, 2.57], [7.0, 7.63, 12.02], [4.26, 12.88, 10.11], [7.11, 4.79, 3.18], [7.34, 6.56, 4.04], [9.28, 5.84, 13.75], [8.73, 11.64, 3.13], [6.43, 4.93, 8.98], [3.99, 7.57, 9.56], [11.01, 11.91, 9.3], [2.23, 13.0, 10.4], [7.67, 8.55, 1.45], [0.53, 11.68, 3.94], [12.12, 5.9, 11.35], [6.1, 4.02, 12.95], [9.79, 9.95, 6.72], [9.61, 6.8, 9.08], [10.56, 12.41, 3.66], [7.26, 9.05, 9.09], [5.93, 0.13, 3.78], [7.52, 11.99, 11.5], [1.9, 11.2, 7.78], [2.86, 10.09, 13.1], [12.85, 10.53, 6.56], [3.2, 1.2, 12.9], [0.83, 5.33, 7.81], [5.46, 3.78, 4.48], [11.21, 0.8, 1.43], [7.34, 13.63, 10.29], [13.87, 5.22, 2.34], [11.56, 2.92, 3.94], [0.19, 8.19, 10.1], [2.86, 8.03, 2.09], [6.27, 12.49, 0.94], [11.64, 12.76, 1.93], [1.3, 3.41, 4.63], [0.22, 2.11, 9.76], [1.45, 11.17, 9.9], [4.08, 1.33, 7.78], [8.0, 1.99, 8.23], [0.81, 9.74, 6.92], [9.69, 13.35, 6.61], [6.35, 8.03, 2.92], [3.31, 6.76, 12.64], [9.48, 4.86, 5.87], [0.03, 8.36, 3.68], [6.48, 1.27, 11.41], [4.55, 5.25, 5.34], [13.23, 2.15, 6.64], [10.82, 10.4, 13.11], [12.14, 7.3, 6.79], [3.38, 4.81, 2.23], [10.96, 9.05, 11.56], [6.61, 10.04, 6.08], [11.1, 3.66, 9.19], [0.84, 3.88, 12.69], [4.61, 13.3, 8.1], [4.04, 11.21, 3.06], [4.17, 3.08, 2.78], [10.37, 0.7, 11.88], [13.69, 0.52, 12.78], [1.47, 13.04, 1.15], [11.11, 7.55, 2.25], [2.65, 0.17, 4.42], [4.27, 8.13, 7.62], [12.02, 9.03, 3.4]]}}, "density": {"method": "The volume that VASP's r²SCAN+rVV10 gave after the learned potential's quench.", "known_error": "It was about 4% under the measured density in 32 chalcogenide glasses and films.", "g_per_cm3": 2.94}, "thermal_conductivity": {"method": "Calculated by the harmonic theory of Allen and Feldman, in r²SCAN+rVV10 without spin, by our plane-wave PAW DFT code. That relaxed the cell's atoms again at its volume, to 0.003 eV/Å, and found its force constants by perturbation theory, at 300 eV and Γ. They were interpolated to 4×4×4 wavevectors, with the long-ranged forces of the Born charges. A mode's diffusivity sums its couplings to the others by the heat flux, and we gave that sum's delta function a Gaussian's standard deviation of 0.58 meV, which is four spacings of the lower half of the modes. The modes have Bose–Einstein statistics, and the structure is frozen at every temperature. Anharmonicity, the long free paths of sound waves, any electrons' heat and a film's interfaces are left out.", "known_error": "It usually reads low, and it failed its check on changes. For about 35 chalcogenide glasses and films at room temperature, it gave a median of about 0.75 of the measured value, and 0.6 to 1.15 for eight in ten. Most bulk selenides read about 0.7, as did Ge₂Sb₂Te₅, the best-measured film, while one laboratory's films and two Te-rich glasses mostly read high. It followed the changes among bulk Ge–Ga–Se glasses, but among like tellurides it did worse than assuming none. Other temperatures are unchecked, and many such glasses soften or crystallise below 600 K.", "cautions": ["Some of these results are doubtful; see the notes after them."], "at_300_k_w_per_m_k": 0.178, "along_x_y_and_z_at_300_k_w_per_m_k": [0.214, 0.16, 0.159], "by_temperature_w_per_m_k": {"100 K": 0.149, "150 K": 0.164, "200 K": 0.171, "250 K": 0.175, "300 K": 0.178, "400 K": 0.181, "500 K": 0.182, "600 K": 0.183}, "notes_on_the_results": {"cautions": ["In this cell, some interpolated modes away from Γ are imaginary, and are left out."]}}, "dielectric_response": {"method": "Perturbation theory in r²SCAN+rVV10 by our DFT code, on one shifted k-point, with the ions' part from the harmonic modes at Γ. One soft mode can dominate that part in a cell.", "known_error": "These weren't checked against measurements, and defect levels in a quenched cell's gap can inflate them. In 99 chalcogenide cells the electronic constant was a median 6% above that of a method in VASP, and the static one 9%.", "electronic_dielectric_constant": 5.68, "static_dielectric_constant": 10.2, "mean_born_charges_e": {"As": 1.92, "In": 3.07, "S": -0.94}}, "notes_on_the_results": {"remarks": ["One melt gave no relaxation. The relaxation stalled."]}, "run_times": ["r²SCAN+rVV10 relaxation, perturbation theory with a field and Allen–Feldman sums in our DFT code (100 atoms): 573 s on 16 vCPUs (AMD EPYC)."]}